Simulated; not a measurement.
{"formula": "LaTaO4", "space_group": "Cmc2_1", "property": "point defect", "of": {"defect": "Eu on La's site"}, "method": {"name": "HSE06 supercell at one k-point, with the atoms relaxed from where r²SCAN left them after a search in PBEsol, and corrected for its size, with r²SCAN's changes of energy in a larger supercell of 120 atoms", "program": "VASP 6.6.1, with our DFT code for the band gap and the permittivities, and pydefect 0.10.1 for the correction", "known_error": "Levels of a 4f shell weren't checked against measurement, but in r²SCAN Eu's lay 1.1 and 2.9 eV nearer the valence band, in two crystals, than an empirical model of spectra puts them; those tests had no larger supercell and no relaxation in the hybrid."}, "notes": ["Charges from +2 to −2 were calculated, in a supercell of 60 atoms whose images lie 9.5 Å apart. There, at one mean-value k-point, away from Γ, VASP relaxed 28 defect structures with PBEsol, and then, with r²SCAN, the best at each charge that the defect held. A relaxation stops, often at its first step in the second functional, once it is predicted to gain under 4 meV more in the first or 8 meV in the second, and that gain is counted. One that runs out of steps may have up to 50 meV left. The size correction (after Kumagai and Oba) uses a static permittivity of 27 to 67 by axis.", "Each charge's spin was set by Hund's rule. An electron that might trap itself beside it wasn't sought. Only the nearest neighbours are listed, so longer bonds may be left out.", "In such a compound of Ta, HSE06's gap may be too wide as well as too narrow, and the levels' depths err with it.", "The remaining notes are on the crystal's structure and ground state.", "In a wide-gap oxide of Ti, V, Nb, Ta, Mo or W, the gap in r²SCAN is typically 0 to 15% below the measured edge of absorption, by our tests."], "caution": "Some of these results are doubtful; see the notes after them.", "values": {"host_band_gap_eV": 4.96, "stable_charges": [0, -1], "transition_levels": [{"charges": "0/-1", "above_valence_band_eV": 3.72, "below_conduction_band_eV": 1.25}], "capture_of_a_carrier": {"charge_before": -1, "captures": "hole", "zero_phonon_line_eV": 3.72, "relaxation_energy_eV": 1.11, "mean_phonon_energy_meV": 54, "huang_rhys_factor": 20.5, "classical_barrier_to_nonradiative_capture_eV": 1.52, "emission_peak_if_radiative_eV": 2.6, "emission_width_at_300_K_eV": 0.66}}, "structure": {"cell": {"a": 3.952, "b": 14.707, "c": 5.649}, "sites": [["La", "4a", 0, 0.1712, 0], ["Ta", "4a", 0, 0.4148, 0.0473], ["O", "4a", 0, 0.0865, 0.5801], ["O", "4a", 0, 0.301, 0.2536], ["O", "4a", 0, 0.3367, 0.7804], ["O", "4a", 0, 0.4692, 0.3901]], "relaxed_in": "r²SCAN", "starting_structure": "a measured one from the Crystallography Open Database"}, "ground_state": {"method": "r²SCAN", "program": "our DFT code", "energy_above_hull_meV_per_atom": 0, "magnetic_order": "none"}, "notes_on_the_results": {"notes": ["The perfect crystal gains by a distortion that a defect or a carrier set off in another calculation, so it is probably unstable at 0 K, and these numbers are for the undistorted form.", "VASP then relaxed the perfect cell and three of the defect's structures in HSE06, on the same lattice. The perfect cell's atoms moved by up to 0.02 Å, which gained 0.05 eV, and the defect's structures were given the same moves beforehand. The valence-band top is the perfect cell's highest level, moved by r²SCAN's step from its k-point to the true top. The gap of 4.96 eV is HSE06's by our DFT code on r²SCAN's structure, plus the 0.05 eV by which relaxing widened it at the cell's k-point. These values leave out spin–orbit coupling, which narrows the ground state's gap by 0.05 eV.", "With r²SCAN, VASP also relaxed the states that are stable or nearly so in a larger supercell, of 120 atoms whose images lie 12.3 Å apart, and corrected them likewise. That changed their energies by −0.17 eV at 0, 0.00 eV at −1 and +0.05 eV at −2. HSE06 wasn't run in that cell, and its energies at those charges are given the same changes. A still larger cell might move a level by up to as much again, either way.", "As the Fermi level rises through the gap, the defect's charge goes from 0 to −1. (0/−1) lies 3.72 eV above the valence-band top and 1.25 eV below the conduction-band bottom. No positive state was found to be stable in the gap.", "Counting from the valence-band top, the study from r²SCAN's energies, in HSE06's gap of 4.91 eV on r²SCAN's structure, has (0/−1) at 3.48 eV.", "At a charge of 0, with six unpaired electrons and 99% of the atoms' spin on one Eu, it has 7 O at 2.27 to 2.60 Å, where La had 7 O at 2.38 to 2.71 Å. At a charge of −1, with seven unpaired electrons and 99% of the atoms' spin on one Eu, it has 7 O at 2.43 to 2.78 Å, where La had 7 O at 2.38 to 2.71 Å.", "In HSE06 some of the charge is in a band at a charge of −2, so that state is left out.", "The defect's own relaxation in HSE06 gained 0.02 eV at 0 and 0.08 eV at −1.", "At a charge of −1 the defect can capture a hole from the valence-band top, which frees 3.72 eV. The atoms then move, by 3.6 amu^½ Å in mass-weighted distance, and give 1.11 eV to phonons, so the emission peaks at 2.60 eV. Of that relaxation, 0.42 eV is the correction for the cell's size, mostly for the ions' polarisation beyond it. The motion and its forces are only those within the cell. By the forces that set off that motion, the phonons' mean energy is 54 meV, and so the Huang–Rhys factor is 20. That makes the band 0.58 eV wide at half its height in the cold, and 0.66 eV at 300 K. The two states' parabolas cross 1.5 eV up, which is the classical barrier to capture without light. Any error in HSE06's gap passes into these energies. Stiff modes rule the phonons' mean energy, so the Huang–Rhys factor is a lower bound. This isn't the light of a transition within Eu's own d or f shells, which wasn't calculated. In our one test, HSE06 put the emission of C in GaN 0.6 eV too low.", "Where Eu has a partly filled d or f shell, its levels are less sure, since its starting structures and spins are r²SCAN's, and a hybrid too can misplace such a shell. Spin–orbit coupling is left out, though it is strong in the f shell of Eu.", "These further numbers aren't settled. A state at a charge of −2 isn't counted, since some of the charge is in a band. If it is counted, then by HSE06's own states, at 0, −1 and −2, (−1/−2) lies 0.10 eV below the conduction-band bottom. The energy of so spread an electron depends on the cell. At its one k-point, the perfect crystal's lowest empty level lies 0.12 eV above the conduction-band bottom, and the electron gains up to 0.16 eV by exchange with itself.", "Another form of this crystal is 5 meV per atom lower, so this one may be unstable to a distortion that this supercell can't hold."]}, "run_times": {"this_property": ["Our DFT code, HSE06 single point with band energies (12 atoms, 36 k-points, bands at 6 k-points): 65 s on 16 vCPUs (AMD EPYC).", "Our DFT code, r²SCAN single point with band energies (12 atoms, 135 k-points, bands at 4 k-points): 10 s on 4 vCPUs (AMD EPYC).", "Our DFT code, r²SCAN DFPT Γ-point phonons, permittivity and Born charges with their ground state (12 atoms, 48 k-points, further k-points of its own for the field's response): 23 s on 16 vCPUs (AMD EPYC).", "pydefect, finite-size charge corrections, 37 runs: 2 to 7 s each on 4 vCPUs, summing to 92 s.", "Its runs, timed or not, include those on the perfect crystal, and the semilocal search for the defect's structures."]}}